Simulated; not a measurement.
{"formula": "MnRhTiTe4", "space_group": "P1", "property": "electric field gradients and quadrupole couplings", "method": {"name": "r²SCAN", "program": "dft", "known_error": "In our tests on 74 crystals, none a known magnet or with a U, 83 quadrupole couplings lay typically 10% from the measured ones, but small ones can be far off, and in four salts with nearly degenerate d orbitals Fe's Mössbauer splittings were mostly 1.6 to 3 times too large."}, "notes": ["The gradients are for atoms at rest. Vzz is the tensor's principal value of largest size. A coupling is the size of eQVzz/h, for the isotope's tabulated quadrupole moment Q (Stone, IAEA, INDC(NDS)-0833, 2021). A site's number counts its element's sites in the structure's order.", "Spin–orbit coupling is left out, which can move the gradients at and beside Te. In our tests it moved some heavy elements' by next to nothing, and Bi's in Bi₂Se₃ by over half.", "The gradients are those of the magnetic state, whose order, uneven filling of the orbitals or slight distortion can give a site a gradient or an asymmetry that the structure's symmetry forbids. Where it makes a site's atoms differ, the largest is given. An NQR line leaves out the hyperfine field of that order, which would split it.", "The remaining notes are on the crystal's structure and ground state.", "r²SCAN can give a metal moments that are too large, or that the real one lacks, and can choose the wrong order."], "caution": "Some of these results are doubtful; see the notes after them.", "values": {"sites": {"Mn1": {"Vzz_1e21_V_per_m2": -1.95, "asymmetry": 0.36, "Vzz_axis": "at 16° to its shortest bond (to Te)", "isotope": "55Mn", "quadrupole_coupling_size_MHz": 15.6, "highest_NQR_line_MHz": 4.56}, "Mn2": {"Vzz_1e21_V_per_m2": -2.42, "asymmetry": 0.47, "Vzz_axis": "at 14° to its shortest bond (to Te)", "isotope": "55Mn", "quadrupole_coupling_size_MHz": 19.3, "highest_NQR_line_MHz": 5.58}, "Rh1": {"Vzz_1e21_V_per_m2": -1.7, "asymmetry": 0.83}, "Rh2": {"Vzz_1e21_V_per_m2": -1.45, "asymmetry": 0.26}, "Ti1": {"Vzz_1e21_V_per_m2": 1.89, "asymmetry": 0.82, "isotope": "49Ti", "quadrupole_coupling_size_MHz": 11.3, "highest_NQR_line_MHz": 2.25}, "Ti2": {"Vzz_1e21_V_per_m2": -1.99, "asymmetry": 0.95, "isotope": "49Ti", "quadrupole_coupling_size_MHz": 11.9, "highest_NQR_line_MHz": 2.3}, "Te1": {"Vzz_1e21_V_per_m2": -16.1, "asymmetry": 0.28}, "Te2": {"Vzz_1e21_V_per_m2": -14.8, "asymmetry": 0.36}, "Te3": {"Vzz_1e21_V_per_m2": -30.0, "asymmetry": 0.18}, "Te4": {"Vzz_1e21_V_per_m2": -28.0, "asymmetry": 0.1}, "Te5": {"Vzz_1e21_V_per_m2": 25.5, "asymmetry": 0.26}, "Te6": {"Vzz_1e21_V_per_m2": 29.4, "asymmetry": 0.19}, "Te7": {"Vzz_1e21_V_per_m2": 18.9, "asymmetry": 0.76}, "Te8": {"Vzz_1e21_V_per_m2": 19.2, "asymmetry": 0.69}}}, "structure": {"cell": {"a": 6.717, "b": 7.525, "c": 7.854, "alpha": 74.72, "beta": 89.91, "gamma": 64.64}, "sites": [["Mn", "1a", 0, 0, 0], ["Mn", "1a", 0.0171, 0.9841, 0.5147], ["Rh", "1a", 0.7116, 0.5052, 0.3778], ["Rh", "1a", 0.7239, 0.5083, 0.8788], ["Ti", "1a", 0.3153, 0.4912, 0.15], ["Ti", "1a", 0.3147, 0.4931, 0.6123], ["Te", "1a", 0.0163, 0.2817, 0.1874], ["Te", "1a", 0.016, 0.2872, 0.6798], ["Te", "1a", 0.4749, 0.7666, 0.0625], ["Te", "1a", 0.48, 0.7642, 0.5645], ["Te", "1a", 0.5453, 0.24, 0.9443], ["Te", "1a", 0.5647, 0.2137, 0.4516], ["Te", "1a", 0.9735, 0.7163, 0.3236], ["Te", "1a", 0.9935, 0.7039, 0.8306]], "relaxed_in": "r²SCAN", "starting_structure": "a calculated one from the Open Quantum Materials Database"}, "ground_state": {"method": "r²SCAN", "program": "dft", "energy_above_hull_meV_per_atom": 79, "magnetic_order": "ferrimagnetic", "kind_of_order_is_decided_in_this_method": false}, "notes_on_the_results": {"notes": ["By Löwdin's projections, Mn1's d orbitals hold 5.44 electrons, and dxy + dx²−y² − (dxz + dyz)/2 − dz² is −0.04, with z along the axis of Vzz; Mn2's d orbitals hold 5.48 electrons, and dxy + dx²−y² − (dxz + dyz)/2 − dz² is −0.05, with z along the axis of Vzz. These counts move charge from anions to cations, so they compare only between sites with like neighbours, and to about 0.03 electron. A positive imbalance makes Vzz more positive, but uneven p orbitals, which aren't counted, often outweigh it.", "At Rh1, Rh2, Ti1, Ti2, Te1, Te2, Te3, Te4, Te5, Te6, Te7 and Te8, a coarser mesh of k-points may change the gradient by up to a quarter, or by 0.04 × 10²¹ V/m² where it is small.", "Where the asymmetry is near 1, Vzz's sign and axis say little.", "The remaining notes are on the crystal's structure and ground state.", "The crystal's relaxation began in space group Cm with 7 atoms in the primitive cell, and didn't keep that symmetry.", "The magnetic order is undecided, since the lowest states are too close to rank with confidence."]}, "run_times": {"this_property": ["r²SCAN single point with electric field gradients, 2 runs (14 atoms, spin-polarised): 4.5 min (336 k-points) and 7.7 min (576 k-points) on 16 vCPUs (AMD EPYC).", "r²SCAN single point (14 atoms, 320 k-points, spin-polarised): 5.8 min on 16 vCPUs (AMD EPYC).", "Together these used 4.8 vCPU-hours."]}}